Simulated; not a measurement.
{"formula": "Sc3MgIn2", "space_group": "C2/m", "property": "magnetic ground state among collinear orders", "method": {"name": "r²SCAN", "program": "dft", "known_error": "On metals with no moment on V to Ni or in an f shell in our tests, it told rightly whether a magnet has a net moment or is an antiferromagnet in 4 of 7, gave moments to 7 of 18 that have no magnetic order, and made weak magnets' moments several times too large. Its competing phases and elements may have used any of our builds. Put on one zero, their energies agreed within 0.13 meV per atom in nine of ten, but about one magnetic run in fifty ended in another state."}, "notes": ["The moments are spins alone, and a site's is that within a sphere whose radius is about 0.4 of its atom's shortest bond.", "A label such as Sc1 counts that element's sites, in the structure's order."], "caution": "Some of these results are doubtful; see the notes after them.", "structure": {"cell": {"a": 8.855, "b": 4.924, "c": 12.322, "beta": 93.01}, "sites": [["Sc", "4i", 0.0033, 0, 0.2516], ["Sc", "4i", 0.3312, 0, 0.5797], ["Sc", "4i", 0.3339, 0, 0.0802], ["Mg", "4i", 0.331, 0, 0.8313], ["In", "2a", 0, 0, 0], ["In", "2c", 0, 0, 0.5], ["In", "4i", 0.3359, 0, 0.3232]], "relaxed_in": "r²SCAN", "starting_structure": "a calculated one from the Alexandria database"}, "values": {"magnetic_order": "antiferromagnetic", "kind_of_order_is_decided_in_this_method": true, "net_moment_μB_per_formula_unit": 0.0, "site_moments_μB": {"Sc1": [0.22, -0.22], "Sc2": [0.27, -0.27], "Sc3": [0.22, -0.22]}, "list_of_orders": [{"order": "the ground state's order (spins opposed in 1/3 of the Sc2–Sc2 pairs at 3.50 Å and 1/3 of the Sc3–Sc3 pairs at 3.50 Å)", "energy_meV_per_magnetic_atom": -2.8}, {"order": "spins opposed in 1/3 of the Sc2–Sc2 pairs at 3.50 Å (0.2 μB on only 1/3 of the Sc)", "energy_meV_per_magnetic_atom": -1.9}, {"order": "spins opposed in 1/3 of the Sc3–Sc3 pairs at 3.50 Å (0.2 μB on only 1/3 of the Sc)", "energy_meV_per_magnetic_atom": -0.8}, {"order": "parallel spins (0.2 μB on only 1/3 of the Sc)", "energy_meV_per_magnetic_atom": 0}]}, "ground_state": {"method": "r²SCAN", "program": "dft", "energy_above_hull_meV_per_atom": 25}, "notes_on_the_results": {"notes": ["By their coarse meshes of k-points, the list's energies can be several meV off.", "The crystal's relaxation began in space group P-3m1 with 12 atoms in the primitive cell, and didn't keep that symmetry.", "Spins are parallel out to 3.53 Å, and opposed in all of the Sc3–Sc3 pairs at 3.63 Å and in all of the Sc2–Sc2 pairs at 3.66 Å. The spins form alternating (1 0 −1) layers, 3.7 Å apart. DFT often gives a metal weak moments that the real one lacks, so this one's may not be real.", "This is the lowest state found from nine collinear starts. The list's distances and energies, per Sc, are from rougher runs with fewer k-points, on the structure relaxed from parallel spins. With the two compared states relaxed and with the full k-points, this state lies 4.6 meV per Sc below parallel spins. The list leaves out the state without moments, which lies at +0.1."]}}